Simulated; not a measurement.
{"formula": "PtAg6Au8", "space_group": "R-3", "property": "relaxed structure and formation energy", "method": {"name": "r²SCAN", "program": "dft", "known_error": "On alloys and other crystals with few anions or none in our tests, it missed measured formation enthalpies by 0.05 eV per atom and volumes by 1.5% on average. Its competing phases and elements may have used any of our builds. Put on one zero, their energies agreed within 0.13 meV per atom in nine of ten, but about one magnetic run in fifty ended in another state."}, "notes": ["A learned potential took the relaxation's first steps, and DFT finished it. No distortion of lower symmetry was looked for, except any that an order of spins or orbitals brings, so the crystal may be unstable against one.", "The values with spin–orbit coupling rest on a further run, with no atom moved. All the others leave it out.", "The hull is built from a list of measured and predicted phases of these elements, in the same method. Most of those were relaxed by a learned potential and then loosely by DFT, which in a few left the potential's cell as it was.", "In our tests the cohesive energies of 22 transition metals missed by 0.4 eV per atom on average, and a compound carries its elements' errors in proportion.", "The states at the Fermi level are averaged over about 0.1 eV.", "A label such as Au1 counts that element's sites, in the structure's order.", "The formation energy is relative to fcc Pt, fcc Ag and fcc Au.", "Our list of phases has no other structure of this formula, so none was compared."], "structure": {"cell": {"a": 7.224, "c": 17.584}, "sites": [["Pt", "3a", 0, 0, 0], ["Ag", "18f", 0.0206, 0.2448, 0.7081], ["Au", "6c", 0, 0, 0.4195], ["Au", "18f", 0.0545, 0.8027, 0.1326]], "relaxed_in": "r²SCAN", "before_relaxation": {"source": "a calculated one from the Alexandria database", "space_group": "R-3", "cell": {"a": 7.312, "c": 17.702}, "sites": [["Pt", "3a", 0, 0, 0], ["Ag", "18f", 0.0216, 0.2462, 0.7077], ["Au", "6c", 0, 0, 0.4199], ["Au", "18f", 0.0548, 0.8031, 0.1327]]}}, "values": {"formation_energy_eV_per_atom": -0.007, "energy_above_hull_meV_per_atom": 64, "cohesive_energy_eV_per_atom": 3.36, "band_gap_eV": 0.0, "states_at_fermi_level_per_eV_per_atom": 0.27, "unenhanced_sommerfeld_coefficient_mJ_per_K2_per_mol_of_atoms": 0.65, "density_g_per_cm3": 15.16, "volume_Å3_per_atom": 17.66, "magnetic_order": "none", "formation_energy_with_spin_orbit_eV_per_atom": -0.002, "band_gap_with_spin_orbit_eV": 0.0, "states_at_fermi_level_with_spin_orbit_per_eV_per_atom": 0.29, "dimensions_of_bonding": 3, "is_polar": false, "nearest_neighbours_Å": {"Ag–Ag": 2.77, "Au–Au": 2.77, "Pt–Ag": 2.84}, "neighbours": {"Pt": "6 Ag at 2.84 Å and 6 Au at 2.86 Å [icosahedron]", "Ag": "5 Ag (1 at 2.77, 2 at 2.94 and 2 at 3.10 Å), 6 Au at 2.81 to 3.25 Å and 1 Pt at 2.84 Å", "Au1": "7 Au (3 at 2.77, 1 at 2.83 and 3 at 3.33 Å) and 6 Ag (3 at 2.81 and 3 at 3.03 Å)", "Au2": "7 Au at 2.77 to 3.33 Å, 4 Ag at 2.82 to 3.25 Å and 1 Pt at 2.86 Å"}, "lowest_mixture_of_other_formulas": [{"formula": "Ag2Au3", "space_group": "P4/m", "share_of_atoms": 0.778, "formation_energy_eV_per_atom": -0.071, "structure_is_from": "OQMD"}, {"formula": "PtAg", "space_group": "R-3m", "share_of_atoms": 0.133, "formation_energy_eV_per_atom": -0.082, "structure_is_from": "the Materials Project"}, {"formula": "AgAu3", "space_group": "Pm-3m", "share_of_atoms": 0.089, "formation_energy_eV_per_atom": -0.06, "structure_is_from": "the Materials Project"}], "energy_above_that_mixture_meV_per_atom": 64}, "notes_on_the_results": {"notes": ["No lower state came from starting with parallel spins."]}, "run_times": {"relaxation_and_ground_state": ["The learned potential PET-MAD, first guess at the structure, which DFT may not use (15 atoms): 10 s on 4 vCPUs (Intel Xeon).", "r²SCAN single point, 2 runs (15 atoms): 20 s (50 k-points, spin-polarised) and 26 s (5×5×5 k-mesh, light settings) on 4 vCPUs (Intel Xeon).", "r²SCAN single point, 3 runs (15 atoms): from 16 s (5×5×5 k-mesh, spin-polarised, light settings) to 22 s (7×7×7 k-mesh) on 16 vCPUs (Intel Xeon), summing to 55 s.", "r²SCAN relaxation, 2 runs (15 atoms, 5 steps): 6 s (5×5×5 k-mesh) and 39 s (7×7×7 k-mesh) on 16 vCPUs.", "r²SCAN single point with band energies (15 atoms, 6×6×6 k-mesh, bands at 145 k-points): 28 s on 16 vCPUs (Intel Xeon).", "r²SCAN single point with density of states (15 atoms, 4×4×4 k-mesh, 8×8×8 k-mesh for the density of states): 14 s on 16 vCPUs (Intel Xeon).", "r²SCAN+SOC single point with density of states (15 atoms, 4×4×4 k-mesh, 8×8×8 k-mesh for the density of states): 26 s on 16 vCPUs (AMD EPYC).", "Together these used 49 vCPU-minutes."]}}